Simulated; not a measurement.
{"property": "segregation of a dopant, solute or vacancy to a planar fault", "host": "Os", "host_structure": "hcp", "fault": "I2 stacking fault on (0 0 0 1)", "guest": "Co on a site of Os", "series": ["Guests on sites of Os at the I2 stacking fault on (0 0 0 1) in hcp Os"], "definition": "A segregation energy is that of the cell with the guest at a site, less that with it at the reference, 11.9 Å from the fault's middle. A negative one means that the fault binds the guest.", "method": "r²SCAN, with plane waves and PAW, in a fixed periodic cell of 144 sites, in which the faults lie 26 Å apart and the guest 9.5 Å from its images. The learned potential PET-MAD, which knows no charge, relaxed 15 starts, with the guest or its neighbours pushed off each site. r²SCAN relaxed every atom, from each ideal site, keeping each start's symmetry. The plane waves faded out smoothly about a cutoff of 540 eV, with Gaussian smearing of 0.2 eV, and energies are taken to zero width. It was relaxed on 4×4×1 k-points, and its energy is on 7×7×2. The DFT code's search for lower electronic states ran on each final structure, on the coarser mesh, and included magnetic ones. PBEsol and RPBE repeated the main sites as single points on r²SCAN's structures, at 390 and 390 eV. The structures were scaled by 0.997 for PBEsol and 1.010 for RPBE, which brings the pure host to that functional's own volume. There is no spin–orbit coupling, and no vibration or temperature. Neighbours are listed out to 3.26 Å, or to 1.22 times the nearest one's distance if that is more.", "known_errors": "No segregation energy has been checked directly. The changes that they imply in an intrinsic fault's energy missed their check against four measured alloys of Cu and Ag, with 5 to 10% of solute: all fell, as measured, but the median error was 75% (8 mJ/m²), and the three of Cu fell too far. Wider or longer cells, or denser k-meshes, moved the energies of ten substitutional solutes in nonmagnetic elemental metals by 0.005 eV (5%) on average, and at most by 0.02. Larger cells weren't tried in compounds. A search with three times the starts and no symmetry changed one of 13 cases drawn at random, none of them an interstitial, by over 0.01 eV. That was Ni in TiN, by 0.06, which can leave its site in several directions. A metal's expansion is an estimate, corrected by the finer mesh's stress and a guessed stiffness, and can differ by 0.05 Å from its relaxed structure's.", "doubts": ["Some of these results are doubtful; see the notes after them."], "segregation_energy_on_the_site_nearest_the_fault's_middle_eV": {"r2SCAN": -0.148, "PBEsol": -0.098, "RPBE": -0.117}, "agreement": "The methods agree on the sign. They span 0.05, or 41% of their mean size.", "sites": [{"height_ang": -1.13, "segregation_energy_eV": {"r2SCAN": -0.148, "PBEsol": -0.098, "RPBE": -0.117}, "r2SCAN": {"without_the_guest": {"stacking": "cubic", "neighbours_ang": "3 Os at 2.678, 6 Os at 2.738, 3 Os at 2.753", "bader_charge_e": -0.02}, "neighbours_ang": "3 Os at 2.657, 8 Os at 2.744, 1 Os at 2.752", "move_off_the_site_ang": 0.0, "bader_charge_e": 0.31, "moment_muB": 1.41, "segregation_on_the_coarser_mesh_eV": -0.169}}, {"height_ang": -3.29, "segregation_energy_eV": {"r2SCAN": -0.023, "PBEsol": -0.026, "RPBE": -0.023}, "r2SCAN": {"without_the_guest": {"stacking": "hexagonal", "neighbours_ang": "3 Os at 2.661, 3 Os at 2.678, 6 Os at 2.738", "bader_charge_e": 0.02}, "neighbours_ang": "3 Os at 2.648, 3 Os at 2.679, 6 Os at 2.722", "move_off_the_site_ang": 0.0, "bader_charge_e": 0.29, "moment_muB": 1.32, "segregation_on_the_coarser_mesh_eV": -0.021}}, {"height_ang": -5.43, "segregation_energy_eV": {"r2SCAN": 0.02}, "r2SCAN": {"without_the_guest": {"stacking": "hexagonal", "neighbours_ang": "3 Os at 2.661, 3 Os at 2.684, 6 Os at 2.738", "bader_charge_e": 0.0}, "neighbours_ang": "3 Os at 2.641, 3 Os at 2.668, 6 Os at 2.727", "move_off_the_site_ang": 0.0, "bader_charge_e": 0.28, "moment_muB": 1.29, "segregation_on_the_coarser_mesh_eV": 0.014}}, {"height_ang": -9.76, "segregation_energy_eV": {"r2SCAN": -0.031}, "r2SCAN": {"without_the_guest": {"stacking": "hexagonal", "neighbours_ang": "6 Os at 2.675, 6 Os at 2.738", "bader_charge_e": 0.0}, "neighbours_ang": "6 Os at 2.662, 6 Os at 2.725", "move_off_the_site_ang": 0.0, "bader_charge_e": 0.29, "moment_muB": 1.33, "segregation_on_the_coarser_mesh_eV": -0.03}}, {"height_ang": -11.91, "role": "the reference", "stands_at_eV": 0.0, "r2SCAN": {"without_the_guest": {"stacking": "hexagonal", "neighbours_ang": "3 Os at 2.673, 3 Os at 2.678, 6 Os at 2.738", "bader_charge_e": 0.0}, "neighbours_ang": "6 Os at 2.660, 6 Os at 2.727", "move_off_the_site_ang": 0.0, "bader_charge_e": 0.28, "moment_muB": 1.32}}], "change_in_the_fault's_energy_for_each_percent_of_those_sites_mJ_per_m2": {"about": "It's an estimate for dilute guests spread at random, with no segregation. One part sums the energies on the 6 atomic planes of Os nearest the fault, and is uncertain by about 4.6, from the reference alone. The other is from the fault's own stress, as each per cent changes the lattice by −0.064%, taken as alike along all axes.", "r2SCAN": -10.7, "its_parts": {"from_the_sites": -7.4, "from_the_lattice": -3.3}}, "relaxation_volume_at_the_reference_from_the_cell's_pressure_r2SCAN_ang3": -2.7, "clean_fault_r2SCAN": {"energy_mJ_per_m2": 810, "expansion_along_the_normal_ang": 0.08, "volume_for_each_site_ang3": 14.06}, "perfect_crystal_r2SCAN": {"space_group": "P6_3/mmc (194)", "unstrained_cell_to_which_the_indices_refer": {"a_ang": 2.738, "b_ang": 2.738, "c_ang": 4.318, "alpha": 90.0, "beta": 90.0, "gamma": 120.0}, "bulk_modulus_at_fixed_shape_and_sites_GPa": 427}, "structures_r2SCAN": {"about": "The atoms are those nearest the guest, in Å from it, with z along the fault's normal.", "cell_ang": [[8.214, -4.743, 0.0], [0.0, 9.485, 0.0], [-1.369, -0.79, 25.987]], "at_a_height_of_-1.13_ang": ["Co 0.000 0.000 0.000", "Os -1.350 -0.779 -2.149", "Os 0.004 1.566 -2.148", "Os 1.358 -0.779 -2.148", "Os 1.363 2.380 0.002", "Os 2.742 -0.009 0.002", "Os 1.381 -2.371 0.002", "Os -1.363 2.381 0.002", "Os 0.007 -1.581 2.244", "Os -1.366 0.796 2.244", "Os -1.381 -2.374 0.002", "Os -2.746 -0.009 0.002", "Os 1.380 0.797 2.244", "Os 0.004 -3.151 -2.153", "Os -2.726 1.579 -2.153", "Os 2.736 1.579 -2.153", "Os -2.719 -1.570 2.244", "Os 2.735 -1.570 2.243", "Os 0.008 3.154 2.243", "Os 0.003 0.002 -4.299", "Os -1.363 -0.787 4.409", "Os 0.003 1.579 4.408", "Os 1.369 -0.787 4.408", "Os -1.365 3.956 -2.162", "Os 2.744 -3.160 -2.162", "Os 4.114 -0.788 -2.162", "Os 1.374 3.957 -2.162", "Os -4.103 -2.369 -0.001", "Os -0.002 4.737 0.000", "Os 4.101 -2.370 0.000"], "at_the_reference": ["Co 0.000 0.000 0.000", "Os 1.352 0.781 2.152", "Os 0.000 -1.561 2.152", "Os -1.352 0.780 2.152", "Os 0.000 -1.561 -2.156", "Os -1.351 0.781 -2.156", "Os 1.353 0.781 -2.156", "Os -1.363 -2.361 0.001", "Os -2.726 0.000 0.001", "Os 1.364 2.362 0.001", "Os 2.727 0.000 0.001", "Os 1.364 -2.362 0.001", "Os -1.363 2.362 0.001", "Os -2.734 -1.578 2.150", "Os 2.734 -1.578 2.149", "Os 0.000 3.156 2.149", "Os -2.733 -1.578 -2.153", "Os 2.734 -1.578 -2.152", "Os 0.001 3.157 -2.152", "Os 0.000 0.000 4.312", "Os 0.002 0.001 -4.312", "Os -1.370 -3.954 2.153", "Os 1.369 -3.954 2.153", "Os -4.109 0.791 2.153", "Os -2.740 3.163 2.153", "Os 1.370 -3.954 -2.156", "Os -2.739 3.164 -2.156", "Os 2.740 3.164 -2.157", "Os 4.110 0.791 -2.157", "Os -4.106 -2.371 0.001"]}, "notes_on_the_results": {"doubts": ["The two farthest sites differ by 0.031 eV, or 21% of the largest energy near the fault, so the reference is that uncertain.", "In PBEsol the largest moments at the main sites are 0, 0 and 0 μB, unlike r²SCAN's, so its energies are of another magnetic state.", "In RPBE the largest moments at the main sites are 0, 0 and 0 μB, unlike r²SCAN's, so its energies are of another magnetic state."]}, "run_times": ["r²SCAN relaxation of the perfect crystal, in the DFT code (2 atoms): 24 s on 8 vCPUs (AMD EPYC).", "r²SCAN relaxation of a fault, with single points of it and of the perfect crystal, in the DFT code (12 atoms): 602 s on 16 vCPUs (AMD EPYC 9755).", "a search of a guest's sites and forms on the learned potential PET-MAD (144 atoms): 52 s on 16 vCPUs (Intel Xeon).", "r²SCAN runs of the wide cell without a guest, in the DFT code, 2 runs (144 atoms): 135 to 1,464 s each on 16 vCPUs (AMD EPYC, AMD EPYC 9755).", "r²SCAN relaxation and single point of a guest at one site, in the DFT code (144 atoms): 2,538 s on 32 vCPUs (AMD EPYC 9755).", "r²SCAN relaxation and single point of a guest at one site, in the DFT code, 4 runs (144 atoms): 81 to 86 s each on one H100.", "PBEsol search for the perfect crystal's volume, in the DFT code (2 atoms): 12 s on 8 vCPUs (AMD EPYC).", "PBEsol single points on r²SCAN's structures, in the DFT code, 3 runs (144 atoms): 37 to 40 s each on one H100.", "RPBE search for the perfect crystal's volume, in the DFT code (2 atoms): 15 s on 8 vCPUs (AMD EPYC).", "RPBE single points on r²SCAN's structures, in the DFT code, 3 runs (144 atoms): 43 to 72 s each on one H100."]}